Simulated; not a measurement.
{"film": "amorphous In–Ga–Zn oxide (In:Ga:Zn = 1:2:1)", "defect": "one added H", "method": "Plane-wave PAW DFT in VASP 6.6.1, with the potentials In_d, Ga_d_GW, Zn, O and H, at 450 eV, in a periodic amorphous cell of about 72 metal atoms, made self-consistent at the one k-point (¼, ¼, ¼). Each run begins with a rough one in PBEsol, which in a charged cell gives a BRMIX warning, as it starts from neutral atoms. Every run is a single point at a structure that r²SCAN relaxed in our DFT code, in a cell that a learned potential had quenched. A defect's structure is a minimum from a search about one site. It needn't be the lowest there, nor its charge the stable one. The cell has one defect for about 100 O, and a uniform background cancels any charge. Its O are matched to the perfect film's by the least movement, which also names any vacant site, and a distance from the defect is from the nearest of that site and its H. r²SCAN and LAK are meta-GGAs, and HSE06 is a screened hybrid. A quadrupole coupling, as NMR sees it, is C_Q = eQV_zz/h, where V_zz is the largest principal value in size of the electric field gradient at the nucleus, with the atoms at rest and no spin. η is that tensor's asymmetry, from 0 to 1, and near 1 the sign of C_Q means little. Q is 2.85783 for ²H, −25.58 for ¹⁷O, 772 for ¹¹⁵In, 107 for ⁷¹Ga and 122 for ⁶⁷Zn, in mb (Pyykkö, Mol. Phys. 116, 1328, 2018), the last good to 8%. The cores are frozen, so their polarisation is left out. The atoms described are any H, any hydroxyl's O, the nearest metal to any H on metal and, where electrons are trapped, the nearby metal or pair of metals whose spheres gain most s electrons in r²SCAN. Beside an H, those must also match the metals that hold the electrons in our DFT code. If that leaves no O or no metal, the most changed one is added, which is that within 4 Å whose 1s level the defect moves most, up or down. In, Ga and Zn count as bonded to O within 2.65, 2.35 and 2.5 Å, and to H within 2.45, 2.2 and 2.25, and H to O within 1.3.", "film's_making": "The film is modelled by 8 cubic, periodic and stoichiometric cells of 171 atoms, with no surface and no hydrogen of their own. A learned potential cooled each from a melt, at 10 K/ps from 1,900 to 700 K, at no pressure. r²SCAN relaxed the cells to zero pressure, though a cube keeps a shear stress of about 1 GPa, and aged them: it put a vacancy (neutral, and +2) or a proton at each O, or a hydride beside each metal atom, relaxed, undid that and relaxed again, and kept any form that was over 0.04 eV lower with no O–O or metal–metal bond. A wider search can still find lower ones. A sputtered or ALD film isn't made so, and its structure may differ.", "known_errors": "Against PySCF's r²SCAN with all electrons in 11 small molecules, the gradients at In, Ga and Zn were on average 10 to 12% too small with the usual potentials, and 2 to 4% with semicore ones, which free the next s and p shells. With either they were about 4% too small at O, and 3% too large at H. In four cells of amorphous InGaZnO₄, semicore potentials raised In's by 10%, Ga's by 9% and Zn's by 4%. No value here is corrected for that. In five defects' cells with the usual potentials, a cutoff of 600 eV or four k-points moved an element's in r²SCAN by under 1% on average. No larger cell was tried, and no second code has repeated a film.", "lab_check": "Against seven measured couplings of Zn, Ga and O in crystalline oxides and hydroxides, r²SCAN's median miss was 20%, which misses our bar of 15%, LAK's 20% and HSE06's 18%. r²SCAN's were 20 to 26% too small at three Ga, 43% at the one Zn, and up to 17% too large at three O. With semicore potentials, which we tried afterwards, its median miss was 18%. We found none at In or H, or in a film.", "series": "Quadrupole couplings: added H atoms in amorphous In–Ga–Zn oxide (In:Ga:Zn = 1:2:1)", "cell": {"name": "cell 8, site 122", "atoms_with_no_defect": "In18 Ga36 Zn18 O99", "side_Å": 12.93, "film's_density_g/cm³": 5.66}, "charge": "+1", "hydrogen_is": "a hydroxyl", "atoms_within_4_Å_of_the_defect_or_described_below,_by_their_numbers_in_this_cell,_xyz_in_Å": "H 171: 0.00 0.00 0.00; O 122: 0.61 -0.32 -0.70; O 150: -1.69 0.29 0.69; Ga 34: -0.27 -2.02 -1.16; Ga 29: 1.93 1.01 -0.96; O 156: 0.32 0.84 2.41; In 16: -1.08 2.10 1.53; O 111: -0.86 -2.62 0.71; O 95: 1.84 2.11 0.54; Ga 32: -2.02 -1.39 1.46; O 151: -2.10 -1.48 -1.36; In 12: -2.70 0.51 -1.08; O 161: -1.50 2.12 -1.90; Ga 26: 2.07 1.29 2.19; O 118: 1.54 2.22 -2.27; O 106: 1.05 -3.28 -0.79; O 102: -0.45 -2.23 -3.03; O 169: -0.62 3.76 0.39; Ga 22: -0.06 2.34 -3.15", "about_this_form": ["The film doesn't go back once this defect is undone, so its changes include a lasting rearrangement."], "nuclei": [{"nucleus": "²H of atom 171", "is": "a hydroxyl's H", "neighbours_(and_how_many_O_each_metal_has)": "nearest O at 0.984 and 1.85 Å; its O has Ga at 1.89 Å (4 O), Ga at 1.97 Å (5 O)", "C_Q_MHz": {"r²SCAN": 0.236, "LAK": 0.235, "HSE06": 0.238}, "η": {"r²SCAN": 0.16, "LAK": 0.16, "HSE06": 0.16}}, {"nucleus": "¹⁷O of atom 122", "is": "a hydroxyl's O", "neighbours_(and_how_many_O_each_metal_has)": "Ga at 1.89 Å (4 O), Ga at 1.97 Å (5 O); H at 0.984 Å", "from_the_defect_Å": 0.98, "in_the_perfect_film": "Ga at 1.83 Å (5 O), Ga at 1.89 Å (5 O), In at 2.24 Å (6 O)", "moved_from_there_Å": 0.22, "in_the_perfect_film_in_r²SCAN": {"C_Q_MHz": 5.4, "η": 0.87}, "C_Q_MHz": {"r²SCAN": 7.89, "LAK": 7.61, "HSE06": 8.08}, "η": {"r²SCAN": 0.32, "LAK": 0.41, "HSE06": 0.31}}, {"nucleus": "¹¹⁵In of atom 16", "is": "the most changed metal within 4 Å", "neighbours": "O at 2.07, 2.08, 2.08, 2.10 and 2.63 Å; nearest metal Ga at 2.97 Å", "from_the_defect_Å": 2.81, "in_the_perfect_film": "O at 2.09, 2.10, 2.14, 2.17, 2.24 and 2.52 Å; nearest metal Ga at 2.91 Å", "moved_from_there_Å": 1.43, "in_the_perfect_film_in_r²SCAN": {"C_Q_MHz": 203, "η": 0.5}, "C_Q_MHz": {"r²SCAN": -235, "LAK": -232, "HSE06": -252}, "η": {"r²SCAN": 0.33, "LAK": 0.33, "HSE06": 0.32}}], "other_atoms_within_4_Å": {"columns": "the atom (and its neighbours), its distance from the defect in Å, C_Q in MHz in the perfect film in r²SCAN, the same here in r²SCAN, LAK and HSE06, and η here in r²SCAN", "rows": ["O 150 (In2Ga) 1.85 4.79 -4.36 -4.22 4.47 0.96", "Ga 34 (5 O) 2.35 -10.4 23.8 24.1 24.6 0.65", "Ga 29 (4 O, was 5 O) 2.38 -20.5 9.8 9.8 10.0 0.19", "O 156 (InGaZn) 2.57 3.24 4.08 3.76 4.26 0.68", "O 111 (Ga3) 2.85 5.89 5.58 5.18 5.81 0.94", "O 95 (Ga2Zn, was InGa2Zn) 2.85 2.26 5.05 4.77 5.21 0.37", "Ga 32 (4 O) 2.86 -14.3 -14.7 -14.7 -15.3 0.62", "O 151 (InGa2Zn) 2.91 -2.07 2.14 2.15 2.12 0.77", "In 12 (5 O) 2.95 -291 -251 -249 -262 0.63", "O 161 (InGa2, was In2Ga2) 3.22 -4.02 5.08 4.80 5.30 0.69", "Ga 26 (4 O) 3.28 23.1 25.3 25.2 25.9 0.39", "O 118 (Ga2Zn) 3.52 5.55 5.70 5.36 5.89 0.48", "O 106 (Ga3) 3.53 5.71 5.73 5.31 5.92 0.60", "O 102 (InGa2) 3.79 5.34 5.24 4.91 5.44 0.29", "O 169 (In2Ga) 3.83 5.16 5.26 4.97 5.46 0.43", "Ga 22 (4 O) 3.92 -15.3 -12.7 -12.7 -13.2 0.16"]}, "run_times": ["r²SCAN ground state, with core levels and field gradients, in VASP, 2 runs (171 to 172 atoms): 720 to 754 s each on 16 vCPUs (AMD EPYC, Intel Xeon).", "LAK ground state, with core levels and field gradients, in VASP (172 atoms): 1,103 s on 16 vCPUs (Intel Xeon).", "HSE06 ground state, with core levels and field gradients, in VASP (172 atoms): 4,037 s on 16 vCPUs (AMD EPYC)."]}